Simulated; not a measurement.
{"formula": "Zr6Cu16Al7", "space_group": "Fm-3m", "property": "Bader charges", "method": {"name": "r²SCAN, with Bader's analysis of the density", "program": "our DFT code", "known_error": "In our tests on over 100 crystals, our DFT code's and VASP's mean charges of an element differed by 0.01 e in the median, and by about 0.3 e at most, in perchlorates, where our DFT code's match a calculation with all the electrons."}, "notes": ["Sites are numbered by element in the order of the structure's list, and are given only where an element's atoms differ by 0.05 e or more.", "A Bader charge is not an oxidation state: in a salt it's usually smaller, and in an alloy it also counts how the atoms share the space.", "Our own script averages the atoms' charges, and gives any maximum of the density on a bond between two like atoms of a non-metal or metalloid to those atoms.", "Electrons between the atoms, as in an electride, count as an atom's unless the density has a maximum there."], "values": {"mean_charges_e": {"Zr": 1.4, "Cu": -1.12, "Al": 1.36}, "charges_of_unlike_sites_e": {"Cu1": -0.9, "Cu2": -1.34, "Al1": 1.72, "Al2": 1.3}, "mean_basin_volumes_Å3": {"Zr": 16.1, "Cu": 16.5, "Al": 8.3}}, "structure": {"cell": {"a": 11.868}, "sites": [["Zr", "24e", 0.2934, 0, 0], ["Cu", "32f", 0.1195, 0.1195, 0.1195], ["Cu", "32f", 0.3283, 0.3283, 0.3283], ["Al", "4a", 0, 0, 0], ["Al", "24d", 0, 0.25, 0.25]], "relaxed_in": "r²SCAN", "starting_structure": "a calculated one from the Materials Project"}, "ground_state": {"method": "r²SCAN", "program": "our DFT code", "energy_above_hull_meV_per_atom": 0, "magnetic_order": "none"}, "run_times": {"this_property": ["Our DFT code, r²SCAN single point with Bader charges (29 atoms, 6×6×6 k-mesh): 21 s on 16 vCPUs (AMD EPYC)."]}}